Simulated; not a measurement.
{"formula": "Mn2VGa", "space_group": "P4/mmm", "property": "electric field gradients and quadrupole couplings", "method": {"name": "r²SCAN", "program": "dft", "known_error": "In our tests on 74 crystals, none a known magnet or with a U, 83 quadrupole couplings lay typically 10% from the measured ones, but small ones can be far off, and in four salts with nearly degenerate d orbitals Fe's Mössbauer splittings were mostly 1.6 to 3 times too large."}, "notes": ["The gradients are for atoms at rest. Vzz is the tensor's principal value of largest size. A coupling is the size of eQVzz/h, for the isotope's tabulated quadrupole moment Q (Stone, IAEA, INDC(NDS)-0833, 2021).", "The gradients are those of the magnetic state, whose order, uneven filling of the orbitals or slight distortion can give a site a gradient or an asymmetry that the structure's symmetry forbids. Where it makes a site's atoms differ, the largest is given. An NQR line leaves out the hyperfine field of that order, which would split it.", "The remaining notes are on the crystal's structure and ground state.", "r²SCAN can give a metal moments that are too large, or that the real one lacks, and can choose the wrong order.", "r²SCAN's large moments on Mn made several metals' volumes over 5% too large in our tests."], "caution": "Some of these results are doubtful; see the notes after them.", "values": {"sites": {"Mn": {"Vzz_1e21_V_per_m2": -1.76, "asymmetry": 0.26, "isotope": "55Mn", "quadrupole_coupling_size_MHz": 14.0, "highest_NQR_line_MHz": 4.15}, "V": {"Vzz_1e21_V_per_m2": -0.74, "asymmetry": 0.0, "isotope": "51V", "quadrupole_coupling_size_MHz": 0.936, "highest_NQR_line_MHz": 0.201}, "Ga": {"Vzz_1e21_V_per_m2": 4.01, "asymmetry": 0.0, "Vzz_axis": "along c", "isotope": "69Ga", "quadrupole_coupling_size_MHz": 16.6, "highest_NQR_line_MHz": 8.29}}}, "structure": {"cell": {"a": 4.232, "c": 3.094}, "sites": [["Mn", "2e", 0, 0.5, 0.5], ["V", "1a", 0, 0, 0], ["Ga", "1c", 0.5, 0.5, 0]], "relaxed_in": "r²SCAN", "starting_structure": "a calculated one from the Open Quantum Materials Database"}, "ground_state": {"method": "r²SCAN", "program": "dft", "energy_above_hull_meV_per_atom": 21, "magnetic_order": "ferrimagnetic"}, "notes_on_the_results": {"notes": ["By Löwdin's projections, Ga's p orbital along the axis of Vzz holds 0.85 electrons, and the two across it 1.06 each on average. These counts move charge from anions to cations, so they compare only between sites with like neighbours, and to about 0.03 electron. In our tests such counts followed large changes of a gradient, but not always those of about 10%.", "At Mn and V, a coarser mesh of k-points may change the gradient by up to a quarter, or by 0.04 × 10²¹ V/m² where it is small.", "The remaining notes are on the crystal's structure and ground state.", "The crystal lies 21 meV per atom above another structure of this formula, one from the Materials Project in space group Fm-3m."]}, "run_times": {"this_property": ["r²SCAN single point with electric field gradients, 2 runs (4 atoms, spin-polarised): 36 s (7,056 k-points) and 85 s (17,576 k-points) on 16 vCPUs (AMD EPYC).", "r²SCAN single point (4 atoms, 3,630 k-points, spin-polarised): 77 s on 4 vCPUs (AMD EPYC).", "Together these used 37 vCPU-minutes."]}}